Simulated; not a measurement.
{"formula": "In2O3", "space_group": "Ia-3", "property": "the electronic and static permittivities, Born charges and optical vibrations at Γ", "method": {"name": "the dielectric response, starting from the crystal as relaxed in PBE", "program": "our DFT code", "run_in": "PBE", "as_run": ["Our DFT code calculated the response to a field and the vibrations at Γ by perturbation theory in PBE, for the relaxed crystal. The k-mesh may be coarse for the vibrations. It wasn't refined further, since a small error in their forces would change the static permittivity by under 4%."], "by_quantity": ["birefringence: PBE, of the electrons alone, at long wavelengths; in size", "refractive index: PBE, of the electrons alone, at long wavelengths"], "in_general": "Perturbation theory gives the electronic permittivity and, except in most magnets, the Born charges. Where it can't take the ground state's functional, another stands in. Harmonic vibrations give the ions' part. Against measurements, r²SCAN's electronic permittivity was typically 5% off (HSE06's 2%), at worst 31% high or 66% low, and the top frequency 3%. Across 120 crystals, r²SCAN's static permittivity was typically 4% off below 20, and 21% above. Our DFT code gives the electrons' response and force constants. A repeat uses VASP. Our own scripts take slopes where runs give only forces or Berry phases, impose symmetry and sum rules, find the modes, and apply Gonze and Lee's formulas.", "caveats": ["In our tests r²SCAN's ε∞ was 7% above measurement in GaAs, but 29% in Cu₂O, whose band edge has d states."]}, "notes": ["Our DFT code calculated the response to a field and the vibrations at Γ by perturbation theory in PBE, for the relaxed crystal. The k-mesh may be coarse for the vibrations. It wasn't refined further, since a small error in their forces would change the static permittivity by under 4%."], "caution": "Some of these results are doubtful; see the notes after them.", "structure": {"cell": {"a": 10.288}, "sites": [["In", "8a", 0, 0, 0], ["In", "24d", 0.2839, 0, 0.25], ["O", "48e", 0.0954, 0.1397, 0.6325]], "relaxed_in": "PBE", "starting_structure": "a measured one from the Crystallography Open Database"}, "values": {"electronic_permittivity": 5.01, "static_permittivity": 12.0, "refractive_index": 2.239, "birefringence": 0, "lowest_optical_vibration_at_Γ_in_cm⁻¹": 94, "highest_vibration_at_Γ_without_the_longitudinal_shift_in_cm⁻¹": 577, "highest_vibration_at_Γ_with_the_longitudinal_shift_in_cm⁻¹": 577}, "notes_on_the_results": {"notes": ["Electronic permittivity ε∞, with the ions held: 5.01. Well below the gap and above the vibrations, the mean gives a refractive index of 2.239. In PBE, whose gaps are usually too narrow, the least direct gap is only 0.94 eV, so the index and the figures that follow from it may be too large. In our tests r²SCAN's ε∞ was 7% above measurement in GaAs, but 29% in Cu₂O, whose band edge has d states.", "Born charges in e, as means over directions: In1 +3.26 (principal values +2.59, +3.60 and +3.60), In2 +3.28 (principal values +3.00, +3.22 and +3.61), O −2.18 (principal values −2.53, −2.04 and −1.98).", "Static permittivity, with the ions free and the cell held: 12.0. Of the 7.03 that the ions add to the mean, 3.29 comes from the vibration at 331 cm⁻¹ (kinetic energy 89% O and 11% In), 1.46 from that at 305 cm⁻¹ (88% O and 12% In) and 1.25 from that at 374 cm⁻¹ (93% O). The lowest vibration that adds 0.1 or more is at 199 cm⁻¹ (92% In), and adds 0.18. The polar vibrations' mean frequency, weighted by what each adds and taken over inverse squares, is 323 cm⁻¹.", "Optical vibrations at Γ, without the longitudinal shift, run from 94 to 577 cm⁻¹, and number 117. The lowest one's kinetic energy is 95% In, and the highest one's 97% O. With the field that a long polar wave brings, the polar vibrations reach 568 cm⁻¹ at most, so the highest frequency is still the 577 of one that isn't polar."], "on_the_method": {"caveats": ["In PBE, whose gaps are usually too narrow, the least direct gap is only 0.94 eV, so the index and the figures that follow from it may be too large."]}}, "run_times": {"this_calculation": ["Our DFT code, PBE DFPT Γ-point phonons, permittivity and Born charges with their ground state (40 atoms, 4×4×4 k-mesh, 6×6×6 k-mesh for the field's response in a reduced basis): 21 min on 16 vCPUs (AMD EPYC)."]}}